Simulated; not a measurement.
{"formula": "ZrNiRhPd", "space_group": "Pmmm", "property": "plasma frequency and Fermi velocity", "method": {"name": "r²SCAN", "program": "The DFT code and BoltzTraP2 26.3.1", "known_error": "In our tests on 28 metals, its plasma frequencies missed the measured ones by 13% in the median and were mostly too high, most of all in the magnets Fe and FeSn, at 1.7 and 2.6 times the measured."}, "notes": ["BoltzTraP2 interpolated the bands from 1377 irreducible k-points. The sums over the Fermi surface are at 300 K, without spin–orbit coupling. The plasma frequency is Drude's, unscreened. All electrons are taken to have one mean free path λ, which isn't calculated. Correlations that make electrons heavier are left out.", "These are the figures of the magnetic order that is given, and can change much with that order.", "The remaining notes are on the crystal's structure and ground state.", "r²SCAN can give a metal moments that are too large, or that the real one lacks, and can choose the wrong order."], "structure": {"cell": {"a": 3.818, "b": 3.841, "c": 4.02}, "sites": [["Zr", "1a", 0, 0, 0], ["Ni", "1g", 0, 0.5, 0.5], ["Rh", "1f", 0.5, 0.5, 0], ["Pd", "1d", 0.5, 0, 0.5]], "relaxed_in": "r²SCAN", "starting_structure": "a calculated one from the Alexandria database"}, "values": {"plasma_frequency_eV": 4.24, "rms_fermi_velocity_1e5_m_per_s": 3.88, "resistivity_times_mean_free_path_1e-16_ohm_m2": 12.9, "lowest_plasma_frequency_eV": 3.96, "highest_plasma_frequency_eV": 4.45, "resistivity_times_mean_free_path_along_best_axis_1e-16_ohm_m2": 11.4, "resistivity_times_mean_free_path_along_worst_axis_1e-16_ohm_m2": 15.1, "spin_polarisation_of_current_percent": -13}, "ground_state": {"method": "r²SCAN", "program": "dft", "energy_above_hull_meV_per_atom": 27, "magnetic_order": "ferromagnetic"}, "notes_on_the_results": {"notes": ["The plasma frequency is 4.45 eV along c, 4.30 along b and 3.96 along a, with a root mean square of 4.24.", "The resistivity times λ is 11.4 × 10⁻¹⁶ Ω m² along c, 12.7 along b and 15.1 along a, with a harmonic mean of 12.9.", "The mean plasma frequency is 2.79 eV for the majority spin and 3.19 eV for the minority spin, which add in squares. In these sums the two spins have 0.10 and 0.57 states per eV and atom, with root-mean-square velocities of 6.64 and 3.16 × 10⁵ m/s. With one relaxation time, the current's spin polarisation is 13%, in favour of the minority spin."]}, "run_times": {"this_property": ["r²SCAN single point with band energies, 6 runs (4 atoms, 3,456 k-points, spin-polarised): from 15 s (bands at 689 k-points) to 18 s (bands at 320 k-points) on 16 vCPUs (AMD EPYC), summing to 1.7 min.", "BoltzTraP2, band interpolation and Boltzmann transport, 3 runs (4 atoms, 9 bands): from 15 s (219 irreducible k-points) to 26 s (1,377 irreducible k-points) on 4 vCPUs (AMD EPYC), summing to 58 s.", "Together these used 31 vCPU-minutes."]}}